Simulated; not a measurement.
{"formula": "Rb2LaPaTe4", "space_group": "P2/m", "property": "magnetic ground state among collinear orders", "method": {"name": "r²SCAN+rVV10", "program": "dft", "known_error": "On compounds of Ce, Yb and the actinides in our tests, it told rightly whether a magnet has a net moment or is an antiferromagnet in 29 of 41, and gave moments to 30 of 43 that have no magnetic order. Its competing phases and elements may have used any of our builds. Put on one zero, their energies agreed within 0.13 meV per atom in nine of ten, but about one magnetic run in fifty ended in another state."}, "notes": ["The moments are spins alone, and a site's is that within a sphere whose radius is about 0.4 of its atom's shortest bond.", "The values with spin–orbit coupling rest on a further run, with no atom moved and the spins started along c. All the others leave it out.", "Few compounds of Pa have been made, so a missing competing phase is likelier than usual.", "A partly filled 5f shell has several states in r²SCAN, and a calculation can end in one that is up to 0.1 eV per atom above the lowest, with another gap and another ranking of the magnetic orders. In our tests, r²SCAN's volumes for metals with moments on uranium, plutonium or americium ran from 6% too small to 15% too large.", "DFT can miss strong correlation in the 5f bands of protactinium, so the real states at the Fermi level may be quite different.", "r²SCAN+rVV10 can give a metal moments that are too large, or that the real one lacks, and can choose the wrong order."], "caution": "Some of these results are doubtful; see the notes after them.", "structure": {"cell": {"a": 8.056, "b": 4.569, "c": 8.885, "beta": 107.02}, "sites": [["Rb", "1a", 0, 0, 0], ["Rb", "1e", 0.5, 0.5, 0], ["La", "1f", 0, 0.5, 0.5], ["Pa", "1g", 0.5, 0, 0.5], ["Te", "2m", 0.244, 0, 0.7108], ["Te", "2n", 0.2686, 0.5, 0.2909]], "relaxed_in": "r²SCAN+rVV10", "starting_structure": "a calculated one from the Alexandria database"}, "values": {"magnetic_order": "antiferromagnetic", "kind_of_order_is_decided_in_this_method": false, "net_moment_μB_per_formula_unit": 0.0, "site_moments_μB": {"La": [0.06, -0.06], "Pa": [1.52, -1.52]}, "with_spin_orbit": {"sizes_of_spin_moments_μB": {"Pa": 1.41}}, "without_it_on_the_same_k_points": {"sizes_of_spin_moments_μB": {"Pa": 1.52}}, "list_of_orders": [{"order": "parallel spins", "energy_meV_per_magnetic_atom": 0}, {"order": "the ground state's order (spins opposed in none of the Pa–Pa pairs at 4.57 Å, none at 8.06 Å and all at 8.89 Å)", "energy_meV_per_magnetic_atom": 0.8}, {"order": "spins opposed in none of the Pa–Pa pairs at 4.57 Å, half at 8.06 Å and none at 8.89 Å", "energy_meV_per_magnetic_atom": 7.2}, {"order": "spins opposed in none of the Pa–Pa pairs at 4.57 Å, all at 8.06 Å and all at 8.89 Å", "energy_meV_per_magnetic_atom": 10.0}, {"order": "spins opposed in all of the Pa–Pa pairs at 4.57 Å, none at 8.06 Å and all at 8.89 Å", "energy_meV_per_magnetic_atom": 65}]}, "ground_state": {"method": "r²SCAN+rVV10", "program": "dft", "energy_above_hull_meV_per_atom": 21}, "notes_on_the_results": {"notes": ["By their coarse meshes of k-points, the list's energies can be several meV off.", "The moments on protactinium are the spins alone, without the orbital moment, which opposes the spin and is usually as large or larger. The real moments on protactinium, and their order, may be quite different, and in many such metals they vanish.", "The magnetic order is undecided, since the lowest states are too close to rank with confidence. One of them has a net moment of 2.0 μB per formula unit, and the values are for another. Spins are parallel out to 8.06 Å, and opposed in all of the Pa–Pa pairs at 8.89 Å and in none at 9.14 Å. The spins form alternating (001) layers, 8.5 Å apart.", "This is the lowest state found from ten collinear starts. The list's distances and energies, per Pa, are from rougher runs with fewer k-points, on the structure relaxed from parallel spins. With the full k-points, and relaxed only where that promised a gain, this state lies 0.6 meV per Pa below parallel spins. Relaxing this order promised next to no gain, so its structure is the one to which the parallel start relaxed. The list leaves out further states, from +10.8 up.", "Spin–orbit coupling takes the ground state's density of states at the Fermi level from 0.28 to 0.63 per eV per atom. So large a change may come from a sharp peak, and is then unreliable."]}}